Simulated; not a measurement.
{"formula": "La3Mg7Ir4", "space_group": "C2/m", "property": "Mössbauer parameters", "of": {"nucleus": "193Ir"}, "method": {"name": "r²SCAN", "program": "dft", "known_error": "These runs use's own PAW data, which differ from the ground state's."}, "notes": ["Spin–orbit coupling is left out, which can move the gradients at and beside Ir. In our tests it moved some heavy elements' by next to nothing, and Bi's in Bi₂Se₃ by over half."], "structure": {"cell": {"a": 16.295, "b": 4.238, "c": 10.62, "beta": 124.62}, "sites": [["La", "2a", 0, 0, 0], ["La", "4i", 0.2991, 0, 0.2785], ["Mg", "2c", 0, 0, 0.5], ["Mg", "4i", 0.1704, 0, 0.428], ["Mg", "4i", 0.3201, 0, 0.9926], ["Mg", "4i", 0.4857, 0, 0.7131], ["Ir", "4i", 0.1059, 0, 0.8065], ["Ir", "4i", 0.333, 0, 0.7399]], "relaxed_in": "r²SCAN", "starting_structure": "a calculated one from the Alexandria database"}, "values": {"sites": {"Ir1": {"isomer_shift_mm_per_s": 1.65, "quadrupole_splitting_mm_per_s": -2.6, "Vzz_1e21_V_per_m2": -15.5, "asymmetry": 0.74, "Vzz_axis": "at 65° to its shortest bond (to Mg)"}, "Ir2": {"isomer_shift_mm_per_s": 1.97, "quadrupole_splitting_mm_per_s": -3.38, "Vzz_1e21_V_per_m2": -21.5, "asymmetry": 0.35, "Vzz_axis": "at 70° to its shortest bond (to Mg)"}}, "mean_isomer_shift_mm_per_s": 1.81}, "ground_state": {"method": "r²SCAN", "program": "dft", "energy_above_hull_meV_per_atom": 35, "magnetic_order": "none"}, "notes_on_the_results": {"notes": ["The parameters are for atoms at rest. Velocities are for the γ ray of 73 keV. The splitting has the sign of eQVzz, for the ground level's tabulated quadrupole moment Q of +751 mb (Stone, IAEA, INDC(NDS)-0833, 2021). A site's number counts its element's sites in the structure's order.", "By Löwdin's projections in the DFT code, Ir1's d orbitals hold 8.58 electrons, and dxy + dx²−y² − (dxz + dyz)/2 − dz² is −0.01, with z along the axis of Vzz; Ir2's d orbitals hold 8.49 electrons, and dxy + dx²−y² − (dxz + dyz)/2 − dz² is −0.02, with z along the axis of Vzz. These counts move charge from anions to cations, so they compare only between sites with like neighbours, and to about 0.03 electron. A positive imbalance makes Vzz more positive, but uneven p orbitals, which aren't counted, often outweigh it.", "The isomer shift is against Ir metal, from the density at the nucleus by a straight line that is fitted to the measured shifts of 7 sites. So few sites make the known error itself unsure, and five of them are complex ions, which we calculated in salts of our own choice."]}, "run_times": {"this_property": ["r²SCAN single point with electric field gradients (14 atoms, 648 k-points): 91 s on 16 vCPUs (Intel Xeon).", "r²SCAN single point with electric field gradients on a coarser k-mesh as a check (14 atoms, 324 k-points): 90 s on 4 vCPUs (Intel Xeon).", "r²SCAN single point (14 atoms, 324 k-points): 24 s on 16 vCPUs (AMD EPYC).", "Together these used 37 vCPU-minutes."]}}